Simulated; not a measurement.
{"formula": "LaRu2GeC", "space_group": "Cmcm", "property": "Mössbauer parameters", "of": {"nucleus": "99Ru"}, "method": {"name": "r²SCAN", "program": "dft", "known_error": "In our tests its isomer shifts missed 11 measured ones by 0.06 mm/s on average, of a range of 1.9."}, "notes": ["The parameters are for atoms at rest. Velocities are for the γ ray of 89.4 keV. The coupling is eQVzz, for the excited level's tabulated quadrupole moment Q of +231 mb (Stone, IAEA, INDC(NDS)-0833, 2021).", "The isomer shift is against Ru metal, from the density at the nucleus by a straight line that is fitted to the measured shifts of 11 sites. Four of those are complex ions, which we calculated in salts of our own choice. We haven't compared this nucleus's calculated couplings with measured ones."], "structure": {"cell": {"a": 4.073, "b": 11.162, "c": 7.315}, "sites": [["La", "4c", 0, 0.4482, 0.25], ["Ru", "8f", 0, 0.1623, 0.0589], ["Ge", "4c", 0, 0.7287, 0.25], ["C", "4a", 0, 0, 0]], "relaxed_in": "r²SCAN", "starting_structure": "a calculated one from the Alexandria database"}, "values": {"sites": {"Ru": {"isomer_shift_mm_per_s": -0.24, "quadrupole_coupling_mm_per_s": -0.47, "Vzz_1e21_V_per_m2": -6.05, "asymmetry": 0.64, "Vzz_axis": "at 80° to its shortest bond (to C)"}}}, "ground_state": {"method": "r²SCAN", "program": "dft", "energy_above_hull_meV_per_atom": 0, "magnetic_order": "none"}, "notes_on_the_results": {"notes": ["By Löwdin's projections, Ru's d orbitals hold 7.26 electrons, and dxy + dx²−y² − (dxz + dyz)/2 − dz² is −0.13, with z along the axis of Vzz. These counts move charge from anions to cations, so they compare only between sites with like neighbours, and to about 0.03 electron. A positive imbalance makes Vzz more positive, but uneven p orbitals, which aren't counted, often outweigh it."]}, "run_times": {"this_property": ["r²SCAN single point with electric field gradients, 2 runs (10 atoms): 15 s (1,152 k-points) and 27 s (2,400 k-points) on 16 vCPUs (AMD EPYC).", "r²SCAN single point (10 atoms, 540 k-points): 39 s on 4 vCPUs (AMD EPYC).", "Together these used 14 vCPU-minutes."]}}